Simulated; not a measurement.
{"formula": "SrMgCdBr6", "space_group": "P-31c", "property": "effective masses", "method": {"name": "r²SCAN+rVV10 without spin–orbit coupling or phonons, as the bare bands' conductivity masses, averaged over each edge's carriers at 300 K", "program": "The DFT code and BoltzTraP2 26.3.1", "known_error": "We have no test on bands as narrow as its holes', whose masses depend strongly on the functional, and whose real carriers often hop as small polarons, while in our tests the electrons' masses of 12 semiconductors were 8% off HSE06's."}, "notes": ["A carrier's mass is the harmonic mean over directions.", "The distance to the next band is the least at one k-point, among the states within 0.1 eV of the edge.", "Coordinates of k are in the reciprocal axes of the conventional cell.", "The remaining notes are on the crystal's structure and ground state.", "The gap of a halide in r²SCAN+rVV10 is typically 25 to 35% too narrow, by our tests."], "structure": {"cell": {"a": 6.965, "c": 13.101}, "sites": [["Sr", "2b", 0, 0, 0], ["Mg", "2c", "1/3", "2/3", 0.25], ["Cd", "2d", "2/3", "1/3", 0.25], ["Br", "12i", 0.0105, 0.3652, 0.1319]], "relaxed_in": "r²SCAN+rVV10", "starting_structure": "a calculated one from the Alexandria database"}, "values": {"electron_mass_mₑ": 0.41, "electron_masses_by_direction_mₑ": {"in the ab plane": 0.39, "along c": 0.45}, "electron_density_of_states_mass_mₑ": 0.39, "effective_density_of_conduction_states_at_300_K_per_cm3": 6.2e+18, "conduction_bottom_at": "Γ", "distance_to_the_next_conduction_band_eV": 0.43, "hole_mass_mₑ": 5.2, "hole_masses_by_direction_mₑ": {"in the ab plane": 5.8, "along c": 4.2}, "hole_density_of_states_mass_mₑ": 17, "effective_density_of_valence_states_at_300_K_per_cm3": 1.8e+21, "valence_top_at": "near k = (0.11, 0.11, 0.46)", "distance_to_the_next_valence_band_eV": 0.0}, "ground_state": {"method": "r²SCAN+rVV10", "program": "dft", "energy_above_hull_meV_per_atom": 38, "magnetic_order": "none"}, "notes_on_the_results": {"notes": ["The valence band comes within 0.02 eV of its top at Γ too."]}, "run_times": {"this_property": ["r²SCAN+rVV10 single point with band energies, 5 runs (18 atoms, 32 k-points): from 13 s (bands at 24 k-points) to 54 s (bands at 320 k-points) on 16 vCPUs (Intel Xeon), summing to 2.5 min.", "r²SCAN+rVV10 single point with band energies (18 atoms, 32 k-points, bands at 1 k-point): 12 s on 4 vCPUs (Intel Xeon).", "BoltzTraP2, band interpolation and Boltzmann transport (18 atoms, 13 bands, 345 irreducible k-points): 7 s on 4 vCPUs (Intel Xeon).", "Together these used 42 vCPU-minutes."]}}